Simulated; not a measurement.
{"formula": "ScPtGaSi", "space_group": "Cmc2_1", "property": "optical response and colour of a metal", "method": {"name": "r²SCAN", "program": "dft", "known_error": "In our tests on 21 metals, its reflectance near 633 nm missed the measured one by 4 percentage points in the median, but by 19 to 28 in copper, TiN and AuAl₂, and in an earlier test by 38 in VN."}, "notes": ["The spectrum is that of independent particles, without local fields or spin–orbit coupling. The free electrons' damping isn't calculated, but taken as 0.1 eV. The transitions between bands are smeared by 0.1 eV, and their lifetimes, which would smooth peaks and dips, are left out.", "A reflectance is a flat surface's at normal incidence, and the colour is that of its mirror reflection in daylight. They and ε are means over polarisations. The film is free-standing and has that mean ε, and the sunlight is AM1.5G. The sphere is far smaller than the wavelength, and a value for a range is a mean over photon energy.", "The lowest plasmon is taken as the first energy at which ε₁ rises through zero with an ε₂ under 2, or under 5 if that zero is sharp. The strongest peak of energy loss can lie far higher. Over 8 eV ε₁ often grazes zero, so the plasmon can be many eV wide, and another zero could have counted. Its energy hasn't been tested against measurement."], "structure": {"cell": {"a": 4.175, "b": 9.716, "c": 6.371}, "sites": [["Sc", "4a", 0, 0.0809, 0], ["Pt", "4a", 0, 0.2063, 0.4908], ["Ga", "4a", 0, 0.3872, 0.1982], ["Si", "4a", 0, 0.3634, 0.7956]], "relaxed_in": "r²SCAN", "starting_structure": "a calculated one from the Open Quantum Materials Database"}, "values": {"unscreened_plasma_energy_of_free_electrons_eV": 3.76, "least_unscreened_plasma_energy_over_polarisations_eV": 3.67, "polarisation_of_plasmon_and_onset": "none, as they are those of the mean ε", "lowest_plasmon_eV": 17.16, "interband_onset_eV": null, "reflectance_percent": {"450 nm": 51, "550 nm": 52, "633 nm": 53, "650 nm": 53}, "permittivity_at_633_nm": {"ε1": 5.3, "ε2": 24}, "interband_ε2": {"0.5 eV": 22, "0.75 eV": 20, "1 eV": 20, "1.25 eV": 24, "1.5 eV": 28, "2 eV": 23, "3 eV": 17, "5 eV": 11}, "colour_CIELAB": {"L*": 77, "a*": 1, "b*": 1, "C*": 1}, "sunlight_absorbed_by_an_opaque_piece_percent": 47, "daylight_through_a_10_nm_film_percent": 21, "width_of_hyperbolic_range_eV": 0.0, "absorption_of_a_small_sphere_in_water_um2_per_um3": {"400 to 700 nm": 12, "700 to 1350 nm": 4.1}, "mean_interband_ε2_from_800_to_2500_nm": 23}, "ground_state": {"method": "r²SCAN", "program": "dft", "energy_above_hull_meV_per_atom": 56, "magnetic_order": "none"}, "notes_on_the_results": {"notes": ["The free electrons' plasma energy is 3.76 eV (3.7 along a, 3.8 along b and 3.8 along c). The mean ε₁ first rises through zero at 0.70 eV, but with an ε₂ of 24 that is too damped to count as a plasmon. The lowest zero that is sharp, or has little loss, is the plasmon at 17.16 eV.", "Up to 8 eV, the mean ε₂ of the transitions between bands has a local peak of 28 at 1.5 eV. It is already over 1 at 0.3 eV, the lowest energy that is looked at, so no onset is given. A clear window, in which it stays under 1 just above the plasmon, is looked for only where the plasmon lies under 5 eV.", "At 633 nm, depending on the polarisation, it reflects 47% along a, 57% along b and 56% along c, a contrast of 10 points.", "The absorption of a small sphere of it in water has no strong, clear peak between 0.5 and 5 eV, but rises to 46 μm² per μm³ by 5 eV. The sphere's plasmon needs ε₁ near −3.5 and a small ε₂.", "From 2.53 eV to 4.49 eV, ε₁ is negative for one polarisation and positive for another, and that is the widest of several such stretches. But to count as hyperbolic it has to be larger in size than ε₂ in both, and no such range is 0.05 eV wide. Within that stretch it comes nearest at 4.08 eV, where ε is 3.6 + 14i along a, −0.46 + 9.1i along b and −3.0 + 12i along c."]}, "run_times": {"this_property": ["r²SCAN single point with independent-particle optics (8 atoms, 540 k-points, 270-point k-mesh for the optics, 108 bands, k·p interpolation between the k-points): 2.0 min on 4 vCPUs (Intel Xeon)."]}}